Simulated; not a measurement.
{"formula": "Mg3(TeO3)2Br2", "space_group": "C2/m", "property": "band gap", "method": {"name": "HSE06, without phonons or spin–orbit coupling, but for the values that name the coupling", "program": "dft", "known_error": "In our tests on crystals other than halides to which it gave 4 to 6 eV, HSE06 missed 14 measured band gaps by 0.4 eV on average, nearly always too narrow, and 28 edges of absorption by as much, either way."}, "notes": ["HSE06's band edges were sought on its k-mesh, at points where the ground state's bands lie at or near their edges, and where its own levels pointed to a narrower gap. So a place that symmetry doesn't fix is usually taken from those bands, and is only rough.", "The change that spin–orbit coupling makes to the gap is from HSE06 made self-consistent with it.", "Coordinates of k are in the reciprocal axes of the conventional cell."], "values": {"band_gap_eV": 4.47, "gap_type": "indirect", "valence_top_at": "near k = (0, 0.57, 0)", "conduction_bottom_at": "near k = (0, 0.36, 0)", "least_direct_gap_eV": 4.52, "least_direct_gap_at": "near k = (0, 0.36, 0)", "band_gap_with_spin_orbit_eV": 4.43, "least_direct_gap_with_spin_orbit_eV": 4.46}, "structure": {"cell": {"a": 9.495, "b": 6.49, "c": 8.055, "beta": 112.03}, "sites": [["Mg", "2a", 0, 0, 0], ["Mg", "4i", 0.4375, 0, 0.1456], ["Te", "4i", 0.1495, 0, 0.7336], ["Br", "4i", 0.2774, 0, 0.3559], ["O", "4i", 0.3562, 0, 0.8714], ["O", "8j", 0.0839, 0.1951, 0.862]], "relaxed_in": "r²SCAN+rVV10", "starting_structure": "a calculated one, made by putting other elements into a structure from the Materials Project or the Crystallography Open Database and relaxing it with the learned potential PET-OMat"}, "ground_state": {"method": "r²SCAN+rVV10", "program": "dft", "energy_above_hull_meV_per_atom": 10, "band_gap_eV": 3.71, "band_gap_with_spin_orbit_eV": 3.66, "magnetic_order": "none"}, "notes_on_the_results": {"notes": ["At their nearest, the two edges' k-points lie 0.21 Å⁻¹ apart."]}, "run_times": {"this_property": ["HSE06 single point with band energies, 2 runs (13 atoms): 15 s (30 k-points, bands at 6 k-points) and 16 s (18 k-points, bands at 2 k-points) on 16 vCPUs.", "HSE06+SOC single point with band energies (13 atoms, 18 k-points, bands at 2 k-points): 81 s on 16 vCPUs (Intel Xeon).", "Together these used 30 vCPU-minutes."]}}